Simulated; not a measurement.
{"formula": "MgS", "space_group": "R3m", "property": "lattice thermal conductivity", "of": {"temperature_K": 600}, "method": {"name": "the phonons' Boltzmann equation with three-phonon, four-phonon and isotope scattering, and wave-like tunnelling between branches, on forces from r²SCAN", "program": "The DFT code, phono3py 4.13 and FourPhonon 1.3, with our own scripts for the force constants", "known_error": "In our test of r²SCAN near 300 K on 44 crystals that are bonded in three dimensions, it lay typically 13% above single crystals' measured values and 50% above polycrystals', and one in ten was off by a factor of 2."}, "notes": ["The conductivity is a mean over directions, for the perfect lattice as it is at 0 K, whether or not that survives to this temperature.", "The force constants were fitted to the forces in 186 randomly displaced supercells, with Born charges found by perturbation theory with r²SCAN.", "The strongest bonds set the cubic forces' share, which says little of a loosely held atom.", "The carriers' medians are weighted by the heat that each mode carries, and that of the free path needn't be the product of the other two. These medians follow whichever modes still carry the heat, so more scattering can raise them.", "Branches are counted from the lowest at each wavevector.", "The phonons' mesh has 2,025 wavevectors, and a listed mode's share of the heat is that of all its equivalent wavevectors together. The modes nearest Γ also stand for the longer waves that the mesh misses, so their shares, and those of the lowest frequencies, depend on the mesh. The four-phonon rates are sampled at random, so the lifetime and share of a mode that is scattered mostly that way can be far off.", "Tunnelling between branches is in the conductivity, and is left out of the shares of the heat and of the medians.", "The grains' walls are taken to scatter every phonon. The values by axis within one grain include tunnelling.", "An element's sites are numbered in the order in which the structure lists them.", "Wavevectors q are in the reciprocal axes of the conventional cell.", "The remaining notes are on the crystal's structure and ground state.", "The gap in r²SCAN is typically 20 to 30% too narrow, by our tests."], "structure": {"cell": {"a": 4.019, "c": 29.198}, "sites": [["Mg", "3a", 0, 0, 0], ["Mg", "3a", 0, 0, 0.2217], ["Mg", "3a", 0, 0, 0.4442], ["S", "3a", 0, 0, 0.084], ["S", "3a", 0, 0, 0.306], ["S", "3a", 0, 0, 0.5282]], "relaxed_in": "r²SCAN", "starting_structure": "a calculated one from the Alexandria database"}, "values": {"conductivity_W_per_m_K": 15, "conductivity_by_axis_W_per_m_K": {"a": 15, "b": 15, "c": 14}, "isotopically_pure_conductivity_W_per_m_K": 15, "conductivity_in_100_nm_grains_W_per_m_K": 9.8, "conductivity_by_axis_within_one_100_nm_grain_W_per_m_K": {"a": 10, "b": 10, "c": 9.1}, "frequency_below_which_heat_is_carried_in_100_nm_grains_cm-1": {"50%": 113, "90%": 205}, "percent_of_heat_by_the_lowest_three_branches_in_100_nm_grains": 46, "lattice_thermal_diffusivity_mm2_per_s": 8.4, "isochoric_heat_capacity_MJ_per_m3_K": 1.76, "heat_carriers": {"median_free_path_nm": 30, "median_speed_km_per_s": 3.3, "median_lifetime_ps": 7.3, "percent_of_heat_capacity_that_carries_half_the_heat": 3.6}, "frequency_below_which_heat_is_carried_cm-1": {"50%": 91, "90%": 175}, "percent_of_heat_by_frequency_cm-1": {"0 to 25": 6, "25 to 50": 20, "50 to 75": 14, "75 to 100": 14, "100 to 125": 16, "125 to 150": 12, "150 to 175": 7, "175 to 200": 3, "200 to 225": 1, "225 to 250": 2, "over 250": 4}, "percent_of_heat_by_branch": {"1": 16, "2": 19, "3": 23, "4": 8, "5": 7, "6": 8, "7 to 18": 18}, "modes_that_carry_the_most_heat": [{"branch": 3, "at": "q = (1/15, 0, 0)", "equivalent_wavevectors": 6, "frequency_cm-1": 43, "speed_km_per_s": 6.6, "lifetime_ps": 82, "percent_of_heat": 5.0}, {"branch": 3, "at": "q = (0, 1/15, 1/3)", "equivalent_wavevectors": 6, "frequency_cm-1": 47, "speed_km_per_s": 6.3, "lifetime_ps": 54, "percent_of_heat": 2.4}, {"branch": 3, "at": "q = (1/15, 0, 1/3)", "equivalent_wavevectors": 6, "frequency_cm-1": 50, "speed_km_per_s": 6.7, "lifetime_ps": 42, "percent_of_heat": 2.1}, {"branch": 2, "at": "q = (1/15, 0, 0)", "equivalent_wavevectors": 6, "frequency_cm-1": 20, "speed_km_per_s": 3.1, "lifetime_ps": 100, "percent_of_heat": 1.4}, {"branch": 3, "at": "q = (0, 0, 1/3)", "equivalent_wavevectors": 2, "frequency_cm-1": 27, "speed_km_per_s": 7.0, "lifetime_ps": 110, "percent_of_heat": 1.4}, {"branch": 2, "at": "q = (0, 1/15, 1/3)", "equivalent_wavevectors": 6, "frequency_cm-1": 25, "speed_km_per_s": 3.3, "lifetime_ps": 93, "percent_of_heat": 1.1}, {"branch": 1, "at": "q = (0, 1/15, 1/3)", "equivalent_wavevectors": 6, "frequency_cm-1": 24, "speed_km_per_s": 3.4, "lifetime_ps": 82, "percent_of_heat": 1.0}, {"branch": 2, "at": "q = (1/15, 0, 1/3)", "equivalent_wavevectors": 6, "frequency_cm-1": 23, "speed_km_per_s": 3.6, "lifetime_ps": 69, "percent_of_heat": 1.0}], "heat_capacity_weighted_anharmonic_linewidth_percent_of_frequency": 1.9, "that_linewidth_without_four_phonon_scattering_percent": 0.8, "cubic_forces_at_classical_thermal_displacements_percent_of_harmonic": 29, "four_phonon_percent_of_heat_carrying_phonons_scattering": 23, "tunnelling_percent_of_conductivity": 2}, "ground_state": {"method": "r²SCAN", "program": "dft", "energy_above_hull_meV_per_atom": 26, "magnetic_order": "none"}, "notes_on_the_results": {"notes": ["The conductivity would be 35% higher without four-phonon scattering, and 6% lower in the relaxation-time approximation.", "Our own correction for the longest sound waves, which phono3py's mesh samples poorly, gives 8% of the conductivity.", "By the fitted force constants, the lowest optical mode at Γ is 79 cm⁻¹, moving the atoms mostly perpendicular to c, with 56% of its kinetic energy on S (37% on S2 and 12% on S3) and 44% on Mg (30% on Mg1); and the lowest mode of the waves that double the cell, at q = (0, 0, 3/2), is 48 cm⁻¹, moving the atoms mostly perpendicular to c, with 56% of its kinetic energy on S (35% on S1 and 18% on S2) and 44% on Mg (26% on Mg3 and 15% on Mg1). A mode can be low because its atoms are heavy, so these shares needn't show which atom is held most loosely.", "A separate calculation of its harmonic spectrum, by frozen waves, found no imaginary mode at its own wavevectors.", "The remaining notes are on the crystal's structure and ground state.", "The crystal lies 26 meV per atom above another structure of this formula, a measured one (COD 9008672) in space group Fm-3m."]}, "run_times": {"this_property": ["Drawing of randomly displaced supercells: 1 s on 4 vCPUs (Intel Xeon).", "r²SCAN single point, 182 runs: from 9 s (18 atoms, 16 k-points) to 20 s (30 atoms, 12 k-points) on 4 vCPUs (AMD EPYC), summing to 40 min.", "r²SCAN single point, 8 runs: from 7 s (18 atoms, 48 k-points) to 14 s (30 atoms, 36 k-points) on 16 vCPUs (AMD EPYC), summing to 73 s.", "r²SCAN DFPT permittivity and Born charges with their ground state (6 atoms, 100 k-points, further k-points of its own for the field's response): 22 s on 4 vCPUs (AMD EPYC).", "phono3py and FourPhonon, phonon Boltzmann transport with three-phonon scattering and randomly sampled four-phonon processes, after a fit of force constants to given forces (6 atoms, 2,025 three-phonon q-points): 5.5 min on 16 vCPUs (AMD EPYC).", "Together these used 4.5 vCPU-hours."]}}